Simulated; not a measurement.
{"formula": "GeSe2", "space_group": "I-42d", "property": "infrared spectrum", "method": {"name": "r²SCAN+rVV10, from the harmonic vibrations at Γ and the Born charges, with the response to a field in r²SCAN", "program": "dft", "known_error": "In our tests of r²SCAN on 200 measured infrared and Raman lines of 41 crystals, half of the frequencies were within 1.6% and nine in ten within 7%, soft ones worst, but no intensity was compared with a measurement."}, "notes": ["By symmetry, the optical modes are A1 + 2B1, seen in Raman spectra alone; 2B2 + 4E, seen in both Raman and infrared spectra; and 2A2, seen in neither.", "The lines are at their harmonic, transverse frequencies. Stability away from Γ wasn't calculated. Intensities are areas, averaged over directions and for a mole of the formula as it's written. A relative one has the largest as 100, and is null where symmetry forbids the line. Brackets give the direction of the field that is absorbed. Only the main shares of the kinetic energy are given. A line with no motion named may still stretch bonds.", "The remaining notes are on the crystal's structure and ground state.", "The gap in r²SCAN+rVV10 is typically 20 to 30% too narrow, by our tests."], "values": {"infrared_active_lines": 6, "strongest_line_cm-1": 265, "its_intensity_km_per_mol": 288, "total_intensity_km_per_mol": 532, "highest_polar_longitudinal_frequency_cm-1": 305, "lines": [{"frequency_cm-1": 61, "symmetry": "E (⊥ c)", "relative_intensity": 4, "raman_active": true, "kinetic_energy": "Se 93%"}, {"frequency_cm-1": 93, "symmetry": "A2", "relative_intensity": null, "raman_active": false, "kinetic_energy": "Se 100%"}, {"frequency_cm-1": 105, "symmetry": "B2 (∥ c)", "relative_intensity": 11, "raman_active": true, "kinetic_energy": "Se 74%, Ge 26%"}, {"frequency_cm-1": 113, "symmetry": "E (⊥ c)", "relative_intensity": 3, "raman_active": true, "kinetic_energy": "Se 58%, Ge 42%"}, {"frequency_cm-1": 154, "symmetry": "B1", "relative_intensity": null, "raman_active": true, "kinetic_energy": "Se 58%, Ge 42%"}, {"frequency_cm-1": 180, "symmetry": "A1", "relative_intensity": null, "raman_active": true, "kinetic_energy": "Se 100%"}, {"frequency_cm-1": 210, "symmetry": "A2", "relative_intensity": null, "raman_active": false, "kinetic_energy": "Se 100%"}, {"frequency_cm-1": 248, "symmetry": "B2 (∥ c)", "relative_intensity": 50, "raman_active": true, "kinetic_energy": "Se 58%, Ge 42%", "motion": "stretches Ge–Se"}, {"frequency_cm-1": 265, "symmetry": "E (⊥ c)", "relative_intensity": 100, "raman_active": true, "kinetic_energy": "Ge 56%, Se 44%", "motion": "stretches Ge–Se"}, {"frequency_cm-1": 266, "symmetry": "B1", "relative_intensity": null, "raman_active": true, "kinetic_energy": "Ge 58%, Se 42%", "motion": "stretches Ge–Se"}, {"frequency_cm-1": 296, "symmetry": "E (⊥ c)", "relative_intensity": 17, "raman_active": true, "kinetic_energy": "Ge 64%, Se 36%", "motion": "stretches Ge–Se"}]}, "structure": {"cell": {"a": 5.798, "c": 9.629}, "sites": [["Ge", "4a", 0, 0, 0], ["Se", "8d", 0.2474, 0.25, 0.125]], "relaxed_in": "r²SCAN+rVV10", "starting_structure": "a calculated one from the Materials Project"}, "ground_state": {"method": "r²SCAN+rVV10", "program": "dft", "energy_above_hull_meV_per_atom": 0, "magnetic_order": "none"}, "notes_on_the_results": {"notes": ["The Born charges, as means over directions and each element's atoms, are 2.82 for Ge and −1.41 for Se."]}, "run_times": {"this_property": ["r²SCAN+rVV10 finite-difference Γ-point phonons with their ground state (6 atoms, 5×5×5 k-mesh): 2.3 min on 16 vCPUs (Intel Xeon).", "r²SCAN DFPT permittivity and Born charges with their ground state (6 atoms, 5×5×5 k-mesh, 6×6×6 k-mesh for the field's response in a reduced basis): 7.8 min on 4 vCPUs (Intel Xeon).", "Together these used 68 vCPU-minutes."]}}